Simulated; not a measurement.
{"formula": "Ga2Se3", "space_group": "Cc", "property": "band gap under pressure", "method": {"name": "r²SCAN, from cells of slightly less and more volume with the shape and atoms relaxed, at 0 K", "program": "our DFT code", "known_error": "In our tests of r²SCAN on nine mostly stiff crystals without moments, the gap's dE/d ln V was on average 1.0 eV from the measured one and its dE/dP 7 meV per GPa, though a soft crystal's error per GPa can be many times that."}, "notes": ["The remaining notes are on the crystal's structure and ground state.", "The gap in r²SCAN is typically 20 to 30% too narrow, by our tests."], "caution": "The crystal's structure or ground state is in some doubt; see the notes after the results.", "values": {"gap_slope_with_pressure_meV_per_GPa": 48.6, "gap_slope_with_log_volume_eV": -1.66, "least_direct_gap_slope_with_log_volume_eV": -1.66, "hydrostatic_bulk_modulus_GPa": 34.2}, "measured": ["Measured: bulk modulus 51 GPa (powder, high-pressure X-ray diffraction)."], "structure": {"cell": {"a": 6.727, "b": 11.827, "c": 6.695, "beta": 108.64}, "sites": [["Ga", "4a", 0, 0.0852, 0], ["Ga", "4a", 0.0321, 0.2512, 0.5035], ["Se", "4a", 0.1341, 0.4146, 0.3634], ["Se", "4a", 0.145, 0.2566, 0.8899], ["Se", "4a", 0.1619, 0.0781, 0.3851]], "relaxed_in": "r²SCAN", "starting_structure": "a measured one from the Crystallography Open Database"}, "ground_state": {"method": "r²SCAN", "program": "our DFT code", "energy_above_hull_meV_per_atom": 0, "band_gap_eV": 1.62, "magnetic_order": "none"}, "notes_on_the_results": {"notes": ["With 2% less and more volume (steps of 0.02 in ln V), and the shape and atoms relaxed, the pressure changes by +0.72 and −0.64 GPa, which is a bulk modulus of 34.2 GPa. Each 1% of volume changes a by 0.30%, b by 0.44% and c by 0.23%, and the angles too.", "The r²SCAN gap changes by +34 meV when squeezed and by −33 meV when stretched, so dE/d ln V is −1.66 eV and dE/dP is 48.6 meV per GPa.", "The gap stays direct, so the least direct gap has nearly the same slope.", "The remaining notes are on the crystal's structure and ground state.", "Only estimates put some other structures of this formula higher, so one may still be lower. They rest partly on a stored DFT result in VASP's r²SCAN, shifted by a fit to the scale of our DFT code's r²SCAN, and partly on a structure that a learned potential relaxed, and DFT didn't."]}, "run_times": {"this_property": ["Our DFT code, r²SCAN relaxation in a fixed cell, 7 runs (10 atoms, 180 k-points): from 36 s (5 steps) to 1.7 min (4 steps) on 16 vCPUs, summing to 8.2 min.", "Our DFT code, r²SCAN single point with band energies, 3 runs (10 atoms, 36 k-points, bands at 44 k-points): 65 to 72 s each on 4 vCPUs (Intel Xeon), summing to 3.4 min.", "Together these used 2.4 vCPU-hours."]}}